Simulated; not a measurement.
{"formula": "Hg(NO3)I", "space_group": "Pnma", "property": "band gap", "method": {"name": "HSE06, without phonons or spin–orbit coupling, but for the values that name the coupling", "program": "dft", "known_error": "In our tests on 150 semiconductors to which it gave 1 to 4 eV, HSE06 missed the measured gap by 0.3 eV on average, and was up to about 1 eV too narrow in ionic ones."}, "notes": ["HSE06's band edges were sought on its k-mesh, at points where the ground state's bands lie at or near their edges, and where its own levels pointed to a narrower gap. So a place that symmetry doesn't fix is usually taken from those bands, and is only rough.", "The change that spin–orbit coupling makes to the gap is from HSE06 made self-consistent with it.", "Coordinates of k are in the reciprocal axes of the conventional cell."], "structure": {"cell": {"a": 7.268, "b": 5.248, "c": 12.547}, "sites": [["Hg", "4c", 0.0949, 0.25, 0.2351], ["N", "4c", 0.071, 0.25, 0.845], ["I", "4c", 0.3727, 0.25, 0.0932], ["O", "4c", 0.4376, 0.25, 0.72], ["O", "8d", 0.1354, 0.0423, 0.8765]], "relaxed_in": "r²SCAN+rVV10", "starting_structure": "a calculated one from the Materials Project"}, "values": {"band_gap_eV": 3.62, "gap_type": "indirect", "valence_top_at": "Γ", "conduction_bottom_at": "near k = (0.33, 0, 0)", "least_direct_gap_eV": 3.65, "least_direct_gap_at": "near k = (0.28, 0, 0)", "band_gap_with_spin_orbit_eV": 3.6, "gap_type_with_spin_orbit": "direct, or nearly so", "least_direct_gap_with_spin_orbit_eV": 3.6}, "ground_state": {"method": "r²SCAN+rVV10", "program": "dft", "energy_above_hull_meV_per_atom": 0, "band_gap_eV": 2.74, "band_gap_with_spin_orbit_eV": 2.69, "magnetic_order": "none"}, "notes_on_the_results": {"notes": ["At their nearest, the two edges' k-points lie 0.29 Å⁻¹ apart."]}, "run_times": {"this_property": ["HSE06 single point with band energies (24 atoms, 30 k-points, bands at 8 k-points): 37 s on 32 vCPUs (AMD EPYC).", "HSE06 single point with band energies (24 atoms, 8 k-points, bands at 4 k-points): 29 s on 16 vCPUs (AMD EPYC).", "HSE06+SOC single point with band energies (24 atoms, 8 k-points, bands at 4 k-points): 2.0 min on 32 vCPUs (AMD EPYC).", "Together these used 92 vCPU-minutes."]}}